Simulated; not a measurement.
{"formula": "LaPd3", "space_group": "Pm-3m", "property": "core-level binding energy in X-ray photoemission", "of": {"line": "Pd 3d5/2"}, "method": {"name": "HSE06 without the valence electrons' spin–orbit coupling, with a core electron lifted to the Fermi level on one atom in a supercell of 32 atoms, and the valence electrons relaxed (ΔSCF)", "program": "dft", "known_error": "In our tests without moments, this calculation in HSE06 put 15 measured lines of elements past Ti too low by 0.4 to 2.8 eV, so only differences between one element's crystals should be set against measurements."}, "notes": ["The energies are the calculation's own, with no measured line to set their scale. In the supercell, the DFT code's search for a lower state of the electrons was off. Satellites, vibrations and surfaces are left out."], "caution": "The crystal's structure or ground state is in some doubt; see the notes after the results.", "structure": {"cell": {"a": 4.201}, "sites": [["La", "1a", 0, 0, 0], ["Pd", "3c", 0, 0.5, 0.5]], "relaxed_in": "r²SCAN", "starting_structure": "a measured one from the Crystallography Open Database"}, "values": {"binding_energy_from_the_fermi_level_eV": 333.67, "counted_from": "the Fermi level"}, "ground_state": {"method": "r²SCAN", "program": "dft", "energy_above_hull_meV_per_atom": 0, "magnetic_order": "none"}, "notes_on_the_results": {"notes": ["The same calculation in plain r²SCAN gives 336.04 eV. Part of that difference is the core's own, and alike in all of the element's crystals.", "The remaining notes are on the crystal's structure and ground state.", "Learned potentials relaxed some other structures of this formula and put them higher, and DFT didn't calculate them, so one may still be lower."]}, "run_times": {"this_property": ["HSE06 single point (4 atoms, 432 k-points): 20 s on 16 vCPUs (AMD EPYC).", "HSE06 ΔSCF core-level binding energy from a ground state and a spin-polarised core-hole run (32 atoms, 54 k-points): 32 min on 32 vCPUs (Intel Xeon).", "r²SCAN single point (4 atoms, 432 k-points): 2 s on 4 vCPUs (AMD EPYC).", "r²SCAN ΔSCF core-level binding energy from a ground state and a spin-polarised core-hole run (32 atoms, 54 k-points): 85 s on 16 vCPUs (AMD EPYC).", "Together these used 18 vCPU-hours."]}}